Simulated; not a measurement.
{"formula": "K3Mo10O30", "space_group": "C2/m", "property": "sound speeds, the Debye temperature, and rough estimates of the thermal conductivity", "method": {"name": "Christoffel's equation for sound, starting from the crystal as relaxed in PBEsol", "program": "dft", "run_in": "PBEsol", "by_quantity": ["Debye temperature, longitudinal speed of sound, transverse speed of sound: PBEsol, from the elastic constants"], "in_general": "The elastic constants, from strained cells in the ground state's own method, give the speeds and the Debye temperature. Cahill's model gives the conductivity of a glass, and Slack's formula a rough one for the crystal, with no scattering calculated and the anharmonicity guessed from Poisson's ratio. In our test on 51 measured crystals, with r²SCAN's elastic constants, Slack's was typically off by a factor of 2.6, either way. The ground state's own program gives the stresses. Our own scripts fit the elastic constants to them, and apply the published formulas."}, "caution": "Some of these results are doubtful; see the notes after them.", "structure": {"cell": {"a": 18.543, "b": 7.53, "c": 10.029, "beta": 118.91}, "sites": [["K", "2a", 0, 0, 0], ["K", "4i", 0.3159, 0, 0.7746], ["Mo", "4i", 0.2761, 0, 0.3253], ["Mo", "8j", 0.0786, 0.2454, 0.459], ["Mo", "8j", 0.1387, 0.2501, 0.8457], ["O", "4e", 0.25, 0.25, 0], ["O", "4i", 0.0797, 0, 0.4886], ["O", "4i", 0.1424, 0, 0.8302], ["O", "4i", 0.1825, 0, 0.1643], ["O", "4i", 0.2542, 0, 0.4728], ["O", "4i", 0.3449, 0, 0.1887], ["O", "4i", 0.4143, 0, 0.5061], ["O", "8j", 0.038, 0.2521, 0.6465], ["O", "8j", 0.0898, 0.279, 0.9495], ["O", "8j", 0.0999, 0.2481, 0.3127], ["O", "8j", 0.1842, 0.2575, 0.6619]], "relaxed_in": "PBEsol", "starting_structure": "a measured one from the Crystallography Open Database"}, "values": {"longitudinal_sound_speed_of_a_polycrystal_in_km/s": 4.55, "shear_sound_speed_of_a_polycrystal_in_km/s": 2.71, "Debye_mean_of_the_sound_speeds_in_km/s": 2.62, "highest_sound_speed_in_any_direction_in_km/s": 7.8, "lowest_sound_speed_in_any_direction_in_km/s": 1.77, "acoustic_impedance_of_a_polycrystal_in_MRayl": 19.2, "Debye_temperature_from_the_elastic_constants_in_K": 322, "least_lattice_thermal_conductivity_at_300_K_by_Cahill's_model_in_W/(m_K)": 0.86, "lattice_thermal_conductivity_at_300_K_by_Slack's_formula_in_W/(m_K)": null}, "notes_on_the_results": {"notes": ["Sound, from the elastic constants by the DFT code's PBEsol: in a polycrystal 4.55 km/s lengthwise and 2.71 in shear, from a bulk modulus of 45.8 GPa, a shear modulus of 31.0 GPa and a density of 4.22 g/cm³. Its acoustic impedance is 19.2 MRayl.", "The three waves' speeds in km/s are 3.40, 2.38 and 2.35 along a; 7.80, 3.20 and 1.93 along b; 3.71, 2.37 and 2.28 along c. Over all directions they range from 1.77 to 7.80.", "Debye temperature: 322 K, from a mean speed of 2.62 km/s, which is over the single crystal's directions and weights the slowest waves most.", "Cahill's model gives 0.86 W/(m K) at 300 K for the conductivity that its lattice would have as a glass, which is roughly the least that it could have.", "In PBEsol it is a metal, whose electrons carry and scatter heat, so Slack's estimate is left out.", "A strain moves atoms by up to 0.13 Å, so a constant may depend on the strain's size."]}, "run_times": {"this_calculation": ["PBEsol relaxation in a fixed cell for the elastic constants, 19 runs (43 atoms, 294 k-points): from 4.6 min to 24 min (both of those: 8 steps) on 16 vCPUs, summing to 3.4 h.", "PBEsol single point for the elastic constants (43 atoms, 294 k-points): 94 s on 16 vCPUs (Intel Xeon).", "Together these used 55 vCPU-hours."]}}